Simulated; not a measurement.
{"formula": "Fe2Co3Ga", "space_group": "P-3m1", "property": "plasma frequency and Fermi velocity", "method": {"name": "r²SCAN", "program": "The DFT code and BoltzTraP2 26.3.1", "known_error": "In our tests on 28 metals, its plasma frequencies missed the measured ones by 13% in the median and were mostly too high, most of all in the magnets Fe and FeSn, at 1.7 and 2.6 times the measured."}, "notes": ["BoltzTraP2 interpolated the bands from 8394 irreducible k-points. The sums over the Fermi surface are at 300 K, without spin–orbit coupling. The plasma frequency is Drude's, unscreened. All electrons are taken to have one mean free path λ, which isn't calculated. Correlations that make electrons heavier are left out.", "These are the figures of the magnetic order that is given, and can change much with that order.", "The remaining notes are on the crystal's structure and ground state.", "r²SCAN can give a metal moments that are too large, or that the real one lacks, and can choose the wrong order."], "values": {"plasma_frequency_eV": 5.38, "rms_fermi_velocity_1e5_m_per_s": 8.06, "resistivity_times_mean_free_path_1e-16_ohm_m2": 15.0, "lowest_plasma_frequency_eV": 4.85, "highest_plasma_frequency_eV": 5.62, "resistivity_times_mean_free_path_along_best_axis_1e-16_ohm_m2": 13.8, "resistivity_times_mean_free_path_along_worst_axis_1e-16_ohm_m2": 17.9, "spin_polarisation_of_current_percent": 100}, "structure": {"cell": {"a": 4.011, "c": 9.839}, "sites": [["Fe", "1a", 0, 0, 0], ["Fe", "1b", 0, 0, 0.5], ["Fe", "2d", "1/3", "2/3", 0.169], ["Co", "2c", 0, 0, 0.2455], ["Co", "2d", "1/3", "2/3", 0.4168], ["Co", "2d", "1/3", "2/3", 0.9212], ["Ga", "2d", "1/3", "2/3", 0.6665]], "relaxed_in": "r²SCAN", "starting_structure": "a calculated one from the Alexandria database"}, "ground_state": {"method": "r²SCAN", "program": "dft", "energy_above_hull_meV_per_atom": 0, "magnetic_order": "ferromagnetic"}, "notes_on_the_results": {"notes": ["The plasma frequency is 5.62 eV in the ab plane and 4.85 along c, with a root mean square of 5.38.", "The resistivity times λ is 13.8 × 10⁻¹⁶ Ω m² in the ab plane and 17.9 along c, with a harmonic mean of 15.0.", "The mean plasma frequency is 5.37 eV for the majority spin and 0.26 eV for the minority spin, which add in squares. In these sums the two spins have 0.16 and 0.03 states per eV and atom, with root-mean-square velocities of 8.78 and 0.98 × 10⁵ m/s. With one relaxation time, the current's spin polarisation is 100%, in favour of the majority spin."]}, "run_times": {"this_property": ["r²SCAN single point with band energies, 45 runs (12 atoms, 576 k-points, spin-polarised): from 18 s (bands at 69 k-points) to 60 s (bands at 349 k-points) on 16 vCPUs, summing to 25 min.", "BoltzTraP2, band interpolation and Boltzmann transport, 5 runs (12 atoms): from 24 s (14 bands, 69 irreducible k-points) to 82 s (14 bands, 2,719 irreducible k-points) on 4 vCPUs (AMD EPYC), summing to 3.4 min.", "BoltzTraP2, band interpolation and Boltzmann transport (12 atoms, 14 bands, 8,394 irreducible k-points): 5.8 min on 32 vCPUs (AMD EPYC).", "Together these used 10 vCPU-hours."]}}